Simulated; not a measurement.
{"property": "binding of a point defect to a dislocation", "host": "InP", "host_structure": "zinc-blende", "dislocation": "Lomer edge dislocation", "burgers_vector": "1/2⟨110⟩, 4.18 Å long", "line": "⟨110⟩", "glide_plane": "{001}", "core": "In core", "form": "5/7 ring (rings as seen along the line)", "defect": "In vacancy", "series": ["Substitutes for In, and its vacancy, at the Lomer edge dislocation (In core) in InP, by defect", "In vacancy at the dislocations of InP, by dislocation"], "definition": "The defect's energy in the perfect crystal less that at its best place found at the core, each over the same cell without it, so that a positive value means attraction. The defect is defined by the atoms added and removed, and may take any shape. The main value has the Fermi level at the middle of each method's own gap, and on each side the charge that HSE06 makes stable there, among those found. The cores' own bands keep their filling.", "cell": "A periodic cell of 560 atoms, 16.7 Å long along the line, has two straight dislocations of opposite sign. Each lies 21 Å from the nearest other, and the cell was strained to cancel its mean stress, except along the line. The two cores are chemically unlike, and can carry opposite charges, which shifts each one's electrostatic potential. One dislocation takes the defect.", "method": "Plane-wave PAW DFT in our DFT code, at 0 K, with no vibrations or spin–orbit coupling. Every run has a cutoff of 330 eV (the middle of its fade, and below the program's default for many elements) and Gaussian smearing of 0.01 eV. r²SCAN relaxed the structures, at its own lattice. The values in HSE06 and a dielectric-dependent r²SCAN hybrid (10.3% exact exchange, which is 1/ε∞ in r²SCAN) are single points on those. Each supercell's energy follows our DFT code's search for lower electronic states, magnetic ones included. The reference is a perfect supercell of 576 atoms with the same length along the line. Forces are under 0.02 eV/Å, at the k-point (¼, ¼, ¼). Charged cells have Kumagai and Oba's correction, with r²SCAN's static permittivity (a mean of 12.7), and the two cells are aligned by the potential at the atoms farthest from the cores. A charge counts only where our own test finds its carriers bound to the defect, and not spread through the cell or along a core. A carrier that only a hybrid's own relaxation would trap is missed.", "search": "At the core the learned potential PET-MAD made 54 relaxations, from unlike sites and from random leaps. At each charge of the main search another learned potential relaxed 34 starts. In 96 more in all, a neighbour had filled the vacancy. DFT relaxed 37 structures: the lowest of those and some sites picked for their strain or bonding, and at other charges its own lowest and some with a bond opened. The perfect crystal was searched likewise, with 25 in DFT.", "known_errors": "This kind of calculation missed its small check against measurements. In Si, r²SCAN binds neutral O 44% and neutral B 90% more strongly than measured, and neutral Au 53% more weakly, though measurements average over sites. A weaker check of sites, mostly against images of nitride alloys, passed with 9 of 10: in eight cases in GaN, AlN and diamond (four from one experiment) r²SCAN puts the solute on the observed side of the core, as its size alone would, and in GaN it picks the dislocation that gathers more Al, but not the one that gathers more Mg. Binding energies in other hosts, and the charge levels, are unchecked. In 15 repeats, a cell with 1.8 times the atoms changed r²SCAN's binding by 0.025 eV (3%) on average, and by up to 0.08 eV (20%) for a charged dopant in GaAs. In 5, a longer line changed it by 0.016 eV (1%) on average. In 29 random cases, two searches from different seeds, one twice as wide and neither with exchanges of atoms, gave main values within 0.05 eV in 25. For a vacancy and an interstitial in SiC they differed by 0.6 and 0.7 eV (19 and 66%). In 6 cases the energy at some charge differed by over 0.1 eV, so the other charges and the levels are less sure. On 67 bindings in 14 semiconductors, r²SCAN in VASP differed by 0.024 eV (2%) on average, and at most by 0.18 eV (43%), for Cu in InP. That leaves out five in which VASP ended in another spin state, and those in which it gave no value. In 58 tests of r²SCAN, PBEsol and RPBE on small cells, these settings gave forces within 0.5% of those at 600 eV with the default cores.", "doubts": ["A charged defect's binding here includes the electrostatic potential of a charged line, which depends on the distance to the other core, and in a real crystal on its screening.", "Some of these results are doubtful; see the notes after them."], "charge": {"at_the_core": 1, "in_the_perfect_crystal": 1}, "binding_energy_eV": {"r²SCAN": 2.34, "HSE06": 2.38, "dielectric-dependent r²SCAN hybrid": 2.38}, "agreement": "All find attraction. They span 0.04 eV, or 2% of their mean size.", "by_charge": {"+3": {"r²SCAN at the core": "1 P + 3 In at 2.34–2.86 Å from the defect's middle, 0.0 μB, but not stable while the clean core is neutral, so the core itself may hold these carriers", "r²SCAN in the perfect crystal": "1 P + 3 In at 2.58–3.09 Å from the defect's middle, 0.0 μB"}, "+2": {"r²SCAN at the core": "3 In + 1 P at 2.01–2.57 Å from the defect's middle, 1.0 μB, but not stable while the clean core is neutral, so the core itself may hold these carriers", "r²SCAN in the perfect crystal": "3 In + 1 P at 2.59–2.72 Å from the defect's middle, 1.0 μB, and metastable, as freeing carriers to a band gains 0.14 eV"}, "+1": {"r²SCAN at the core": "3 In + 1 P at 1.99–2.57 Å from the defect's middle, 0.0 μB", "r²SCAN in the perfect crystal": "3 In + 1 P at 2.10–2.80 Å from the defect's middle, 0.0 μB", "binding_eV": {"r²SCAN": 2.34, "HSE06": 2.38}}, "0": {"r²SCAN at the core": "3 In + 1 P at 2.20–2.70 Å from the defect's middle, 1.0 μB, and metastable, as freeing carriers to a band gains 0.71 eV", "r²SCAN in the perfect crystal": "3 In + 1 P at 1.89–2.63 Å from the defect's middle, 1.0 μB"}, "−1": {"r²SCAN at the core": "3 In + 1 P at 2.05–2.53 Å from the defect's middle, 0.0 μB, and metastable, as freeing carriers to a band gains 0.79 eV", "r²SCAN in the perfect crystal": "4 P at 2.24–2.58 Å from the defect's middle, 2.0 μB, and metastable, as freeing carriers to a band gains 0.08 eV"}, "−2": {"r²SCAN at the core": "leaves electrons in a band", "r²SCAN in the perfect crystal": "4 P at 2.24–2.59 Å from the defect's middle, 1.0 μB"}, "−3": {"r²SCAN at the core": "leaves electrons in a band", "r²SCAN in the perfect crystal": "4 P at 2.24 Å from the defect's middle, 0.0 μB"}}, "charge_levels": {"about": "Transitions between the charges that count, in eV above the perfect crystal's valence edge, so with no shallow, hydrogen-like ones. HSE06 has only the charges that r²SCAN makes stable in or near its gap, at the core or in the crystal. The core's are given only within the window in which the clean core stays neutral, as judged by the clean array's bands and by opening a bond to trap two carriers.", "r²SCAN": {"crystal's_gap": 1.03, "in_the_perfect_crystal": {"+3/+1": 0.07, "+1/−3": 0.79}, "window": [0.37, 0.61], "at_the_core": "none found", "binding_eV_with_the_Fermi_level_at_the_window's_ends": [2.34, 2.34]}, "HSE06": {"crystal's_gap": 1.36, "in_the_perfect_crystal": {"+3/+1": 0.39, "+1/−3": 1.08}, "window": [0.59, 0.91], "at_the_core": "none found", "binding_eV_with_the_Fermi_level_at_the_window's_ends": [2.38, 2.38]}}, "structures_in_r²SCAN": {"about": "Of the main states. Atoms are given in Å from the middle of the defect, with z along the line, and at the core y normal to {001}. The crystal's nearest neighbours are 2.56 Å apart.", "clean_core": {"period_ang": 4.18, "in_8.35_ang_of_line": {"rings_of_3_4_5_or_7_atoms": {"5": 4, "7": 4}, "atoms_without_their_four_usual_neighbours": {"In bonded to 1 In and 3 P": 4}}, "shortest_and_longest_bonds_ang": {"In–P": [2.47, 2.79], "In–In": [2.74, 2.74]}, "least_and_greatest_bond_angle_deg": [99, 133]}, "at_the_core": {"ang_from_the_core's_middle": 6.3, "side": "the extra half-plane's (compressed)", "nearest_atoms": "3 In + 1 P at 1.99–2.57 Å from the defect's middle", "moment_added_to_the_cell_muB": 0.0, "charge_correction_eV": 0.06, "shape": "An atom of the other element has filled the vacancy, which leaves an antisite and a vacancy of that element.", "atoms": ["In 1.62 -1.16 -0.16", "In -1.62 -1.16 -0.15", "In 0.00 1.08 -1.88", "P 0.00 1.37 2.18", "P 1.99 -2.61 1.95", "P -1.99 -2.61 1.95", "P -1.87 2.76 -1.92", "P 1.87 2.76 -1.92", "P 3.88 0.05 0.00", "P -3.88 0.05 0.01", "P -1.70 2.77 2.28", "P 1.70 2.77 2.28", "P 2.05 -2.76 -2.10", "P -2.05 -2.76 -2.10", "P 0.00 0.26 4.11", "P 0.00 -0.04 -4.16", "In -1.36 4.21 0.12", "In 1.36 4.21 0.12"]}, "in_the_perfect_crystal": {"nearest_atoms": "3 In + 1 P at 2.10–2.80 Å from the defect's middle", "moment_added_to_the_cell_muB": 0.0, "charge_correction_eV": 0.06, "shape": "An atom of the other element has filled the vacancy, which leaves an antisite and a vacancy of that element.", "atoms": ["In -0.95 0.47 1.82", "In -0.04 -2.10 0.27", "P -1.23 0.89 -2.16", "In 2.66 0.89 0.08", "P -1.14 3.13 1.97", "P 1.11 -3.21 -1.88", "P -3.38 0.16 -2.22", "P -3.50 -0.02 2.03", "P -2.34 -3.31 0.03", "P -0.22 0.16 -4.05", "P -1.28 3.15 -2.24", "P 3.57 -0.01 -2.08", "P 2.37 3.39 -0.01", "P 0.01 -0.04 4.18", "P 1.20 -3.39 2.14", "P 3.64 -0.04 2.18"]}}, "notes_on_the_results": {"doubts": ["So whatever happens over about 5 Å from a core may owe more to the cell than to a lone dislocation."]}, "run_times": ["r²SCAN relaxation of the host alone in the dipole's cell, with a search for lower electronic states, in our DFT code (560 atoms): 52 s on one H200.", "a search of a defect's sites and shapes, with the learned potential PET-MAD, 2 runs (560 to 576 atoms): 226 to 350 s each on 16 vCPUs (AMD EPYC, Intel Xeon).", "r²SCAN relaxation of the defect in the dipole's cell, with a search for lower electronic states, in our DFT code, 37 runs (559 atoms): 48 to 157 s each on one H100.", "relaxations with a learned potential, and not DFT, 21 runs (559 to 575 atoms): 5 to 10 s each on one shared H100.", "HSE06 single point of the defect in the dipole's cell, with a search for lower electronic states, in our DFT code, 2 runs (559 atoms): 108 to 111 s each on one H100.", "HSE06 single point of the host alone in the dipole's cell, with a search for lower electronic states, in our DFT code (560 atoms): 99 s on one H200.", "r²SCAN relaxation of carriers that the clean core traps, in the dipole's cell, with a search for lower electronic states, in our DFT code (560 atoms): 52 s on one H200.", "HSE06 single point of carriers that the clean core traps, in the dipole's cell, with a search for lower electronic states, in our DFT code (560 atoms): 107 s on one H100.", "r²SCAN relaxation of carriers that the clean core traps, in the dipole's cell, with a search for lower electronic states, in our DFT code (560 atoms): 63 s on one H100.", "dielectric-dependent r²SCAN hybrid single point of the defect in the dipole's cell, with a search for lower electronic states, in our DFT code (559 atoms): 138 s on one H100.", "dielectric-dependent r²SCAN hybrid single point of the host alone in the dipole's cell, with a search for lower electronic states, in our DFT code (560 atoms): 132 s on one H200.", "r²SCAN relaxation of the host alone in the perfect supercell, with a search for lower electronic states, in our DFT code (576 atoms): 46 s on one H100.", "r²SCAN relaxation of the defect in the perfect supercell, with a search for lower electronic states, in our DFT code, 11 runs (575 atoms): 55 to 351 s each on one H200.", "r²SCAN relaxation of the defect in the perfect supercell, with a search for lower electronic states, in our DFT code, 14 runs (575 atoms): 50 to 121 s each on one H100.", "HSE06 single point of the defect in the perfect supercell, with a search for lower electronic states, in our DFT code, 2 runs (575 atoms): 114 to 126 s each on one H100.", "HSE06 single point of the host alone in the perfect supercell, with a search for lower electronic states, in our DFT code (576 atoms): 111 s on one H200.", "HSE06 single point of the defect in the perfect supercell, with a search for lower electronic states, in our DFT code (575 atoms): 113 s on one H200.", "dielectric-dependent r²SCAN hybrid single point of the defect in the perfect supercell, with a search for lower electronic states, in our DFT code (575 atoms): 159 s on one H100.", "dielectric-dependent r²SCAN hybrid single point of the host alone in the perfect supercell, with a search for lower electronic states, in our DFT code (576 atoms): 148 s on one H200."]}